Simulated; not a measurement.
{"formula": "LaMg2Au4Zn", "space_group": "R-3m", "property": "optical response and colour of a metal", "method": {"name": "r²SCAN", "program": "dft", "known_error": "In our tests on 21 metals, its reflectance near 633 nm missed the measured one by 4 percentage points in the median, but by 19 to 28 in copper, TiN and AuAl₂, and in an earlier test by 38 in VN."}, "notes": ["The spectrum is that of independent particles, without local fields or spin–orbit coupling. The free electrons' damping isn't calculated, but taken as 0.1 eV. The transitions between bands are smeared by 0.1 eV, and their lifetimes, which would smooth peaks and dips, are left out.", "A reflectance is a flat surface's at normal incidence, and the colour is that of its mirror reflection in daylight. They and ε are means over polarisations. The film is free-standing and has that mean ε, and the sunlight is AM1.5G. The sphere is far smaller than the wavelength, and a value for a range is a mean over photon energy. The dip is the lowest clear local minimum from 390 to 750 nm, and its place is only rough.", "r²SCAN puts the filled d bands of Au too high, so any transitions from them begin too low, in a true metal by some tenths of an eV. r²SCAN misplaces the f levels of La, so the transitions from or to them are unreliable.", "The lowest plasmon is taken as the first energy at which ε₁ rises through zero with an ε₂ under 2, or under 5 if that zero is sharp. The strongest peak of energy loss can lie far higher. Over 8 eV ε₁ often grazes zero, so the plasmon can be many eV wide, and another zero could have counted. Its energy hasn't been tested against measurement."], "structure": {"cell": {"a": 4.528, "c": 27.216}, "sites": [["La", "3a", 0, 0, 0], ["Mg", "6c", 0, 0, 0.2351], ["Au", "6c", 0, 0, 0.1315], ["Au", "6c", 0, 0, 0.4004], ["Zn", "3b", 0, 0, 0.5]], "relaxed_in": "r²SCAN", "starting_structure": "a calculated one from the Alexandria database"}, "values": {"unscreened_plasma_energy_of_free_electrons_eV": 5.07, "least_unscreened_plasma_energy_over_polarisations_eV": 3.75, "polarisation_of_plasmon_and_onset": "across c", "lowest_plasmon_eV": 9.98, "interband_onset_eV": null, "reflectance_percent": {"450 nm": 68, "550 nm": 62, "633 nm": 66, "650 nm": 67}, "permittivity_at_633_nm": {"ε1": -13, "ε2": 20}, "dip_in_reflectance": {"wavelength_nm": 550, "reflectance_percent": 62}, "interband_ε2": {"0.5 eV": 65, "0.75 eV": 42, "1 eV": 32, "1.25 eV": 35, "1.5 eV": 34, "2 eV": 19, "3 eV": 8.3, "5 eV": 4.7}, "plasmonic_quality_−ε1/ε2_at_633_nm": 0.66, "colour_CIELAB": {"L*": 84, "a*": 3, "b*": -3, "C*": 5}, "sunlight_absorbed_by_an_opaque_piece_percent": 31, "daylight_through_a_10_nm_film_percent": 23, "width_of_hyperbolic_range_eV": 0.0, "absorption_of_a_small_sphere_in_water_um2_per_um3": {"400 to 700 nm": 16, "700 to 1350 nm": 4.2}, "mean_interband_ε2_from_800_to_2500_nm": 39}, "ground_state": {"method": "r²SCAN", "program": "dft", "energy_above_hull_meV_per_atom": 72, "magnetic_order": "none"}, "notes_on_the_results": {"notes": ["The free electrons' plasma energy is 5.07 eV (5.6 across c and 3.7 along c). The plasmon is given for light polarised across c, where the crystal conducts best. That polarisation's ε₁ first rises through zero at 8.76 eV, but with an ε₂ of 2.4 that is too damped to count as a plasmon. With such a loss a zero counts only if its width is under a fifth of its energy, and this one's width is 6.42 eV. The lowest zero that is sharp, or has little loss, is the plasmon at 9.98 eV.", "Up to 8 eV, the mean ε₂ of the transitions between bands has a local peak of 6.0 at 5.4 eV. For light polarised across c, the ε₂ of the transitions between bands is already over 1 at 0.3 eV, the lowest energy that is looked at, so no onset is given. A clear window, in which it stays under 1 just above the plasmon, is looked for only where the plasmon lies under 5 eV.", "At 633 nm, by axis, ε is −7.8 + 15i across c and −24 + 30i along c. Depending on the polarisation, it reflects 62% across c and 76% along c, a contrast of 15 points by the unrounded values.", "The absorption of a small sphere of it in water has no strong, clear peak between 0.5 and 5 eV, but rises to 80 μm² per μm³ by 5 eV. The sphere's plasmon needs ε₁ near −3.5 and a small ε₂.", "From 0.83 eV to 1.43 eV, ε₁ is negative for one polarisation and positive for another, and that is the widest of several such stretches. But to count as hyperbolic it has to be larger in size than ε₂ in both, and no such range is 0.05 eV wide. Within that stretch it comes nearest at 1.12 eV, where ε is −17 + 28i across c and 13 + 48i along c."]}, "run_times": {"this_property": ["r²SCAN single point with independent-particle optics (8 atoms, 400 k-points, 120 bands, k·p interpolation between the k-points): 92 s on 4 vCPUs (AMD EPYC)."]}}